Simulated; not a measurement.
{"material": "amorphous Hf₇₂W₂₈ oxide", "nominal_atomic_percent": {"Hf": 21.95, "O": 69.51, "W": 8.54}, "how_its_cells_were_made": "The learned potential PET-MAD-S 1.6 cooled 6 melts of about 100 atoms (starting temperature 4300 to 4500 K) at 96 to 99 K/ps, with its pressure corrected to DFT's, to 45% of their starting temperature, and then to 300 K in a few ps. VASP, in r²SCAN+rVV10 without spin, then relaxed each glass's atoms and volume at 0 K. Springs kept the hot anions from pairing. So fast a quench leaves more disorder than a real glass has, and the composition may really crystallise or unmix.", "cell": "Number 1 of 6. One cell's values scatter about the glass's.", "atoms_in_the_cell": {"Hf": 22, "O": 71, "W": 9}, "structure": {"method": "A learned potential's quench, last relaxed in r²SCAN+rVV10 by our DFT code.", "cubic_cell_side_angstrom": 11.293, "positions_angstrom": {"Hf": [[3.25, 6.53, 3.89], [7.36, 8.88, 2.96], [6.3, 2.93, 6.62], [0.0, 5.56, 6.04], [8.74, 9.1, 5.85], [5.05, 7.02, 0.77], [8.99, 6.35, 4.23], [5.63, 0.69, 9.86], [8.99, 2.56, 9.67], [8.31, 6.86, 0.49], [5.89, 3.74, 11.2], [6.68, 8.78, 8.85], [3.47, 9.35, 10.71], [2.02, 7.45, 8.1], [8.48, 5.17, 7.7], [5.46, 6.05, 8.27], [0.39, 2.44, 4.36], [3.82, 2.68, 8.73], [10.77, 5.12, 10.12], [0.22, 5.21, 2.15], [2.44, 11.08, 7.64], [10.09, 11.01, 2.74]], "O": [[2.64, 1.91, 7.07], [3.43, 6.14, 8.69], [8.73, 4.66, 9.7], [10.03, 5.62, 0.76], [2.66, 11.19, 0.06], [3.43, 4.66, 4.72], [11.29, 9.45, 3.08], [4.26, 3.85, 7.1], [1.11, 6.35, 9.53], [6.82, 5.55, 0.51], [8.94, 1.59, 2.91], [1.21, 4.99, 0.25], [0.09, 0.48, 4.04], [4.57, 2.25, 10.7], [8.61, 10.04, 1.51], [5.43, 4.37, 9.37], [7.16, 3.13, 4.67], [5.19, 9.93, 9.75], [1.44, 10.44, 5.97], [4.84, 2.23, 5.23], [7.48, 6.84, 8.24], [1.21, 9.16, 10.92], [7.1, 2.4, 10.39], [2.74, 9.26, 8.57], [6.54, 0.03, 0.42], [1.0, 3.88, 5.72], [8.26, 3.05, 7.66], [4.09, 10.35, 6.37], [9.73, 10.87, 6.26], [1.02, 0.17, 9.18], [9.84, 7.13, 10.15], [4.39, 7.58, 5.3], [8.84, 9.02, 8.02], [9.05, 1.0, 11.15], [11.27, 0.21, 1.07], [7.56, 7.74, 4.68], [10.55, 5.41, 7.95], [10.03, 2.29, 5.61], [6.87, 9.51, 6.71], [9.72, 1.13, 8.43], [10.2, 10.18, 10.34], [6.57, 4.91, 6.88], [6.76, 8.03, 1.26], [7.46, 10.91, 9.35], [5.17, 8.03, 7.55], [2.59, 10.83, 3.25], [2.48, 3.91, 9.56], [8.71, 4.59, 2.97], [5.82, 9.59, 4.19], [6.56, 3.03, 1.86], [4.09, 5.02, 0.28], [0.16, 3.35, 2.7], [5.7, 1.86, 8.18], [8.72, 10.03, 4.01], [3.14, 7.26, 10.94], [0.16, 8.52, 8.31], [4.38, 8.91, 1.01], [2.35, 2.06, 4.36], [10.95, 5.9, 3.98], [1.58, 6.71, 6.37], [8.1, 8.77, 10.51], [4.74, 6.56, 2.68], [8.81, 7.36, 2.42], [5.71, 7.27, 9.97], [10.78, 3.18, 10.21], [9.96, 7.59, 5.67], [7.42, 1.07, 6.27], [1.93, 6.03, 2.55], [3.73, 0.6, 8.98], [2.19, 8.33, 4.17], [9.18, 5.08, 5.78]], "W": [[9.14, 1.2, 6.72], [8.13, 10.78, 11.13], [1.45, 9.96, 4.15], [7.86, 3.03, 3.07], [5.21, 9.08, 5.85], [3.29, 3.05, 5.55], [2.64, 5.47, 10.51], [10.03, 8.71, 9.31], [0.94, 10.92, 10.93]]}}, "density": {"method": "The volume that VASP's r²SCAN+rVV10 gave after the learned potential's quench.", "known_error": "It was 4% from the measured density (root mean square) in 45 oxide glasses and dense films.", "g_per_cm3": 7.75}, "thermal_conductivity": {"method": "Calculated by the harmonic theory of Allen and Feldman, in r²SCAN+rVV10 without spin, by our plane-wave PAW DFT code. That relaxed the cell's atoms again at its volume, to 0.003 eV/Å, and found its force constants by perturbation theory, at 500 eV and Γ. They were interpolated to 4×4×4 wavevectors, with the long-ranged forces of the Born charges. A mode's diffusivity sums its couplings to the others by the heat flux, and we gave that sum's delta function a Gaussian's standard deviation of 1.1 meV, which is four spacings of the lower half of the modes. The modes have Bose–Einstein statistics, and the structure is frozen at every temperature. Anharmonicity, the long free paths of sound waves, any electrons' heat and a film's interfaces are left out.", "known_error": "It usually reads low, and it failed its check on films. For about 55 bulk oxide glasses at room temperature, it gave a median 0.8 of the measured value, and 0.65 to 1.1 for eight in ten. About a quarter of those were measured as diffusivities, which we multiplied by our own heat capacities. For 19 oxide and nitride films the median was 0.8 too, but that range was 0.5 to 1.6, and it predicted the changes between one laboratory's films no better than assuming none. In–Zn and In–Ga–Zn oxides read 0.45 to 0.75, and no oxide of Hf or Zr could be checked. Other temperatures are nearly unchecked, and the cold values can be much lower still, as Si₃N₄'s was at 100 K.", "at_300_k_w_per_m_k": 0.611, "along_x_y_and_z_at_300_k_w_per_m_k": [0.653, 0.579, 0.6], "by_temperature_w_per_m_k": {"100 K": 0.315, "150 K": 0.422, "200 K": 0.504, "250 K": 0.565, "300 K": 0.611, "400 K": 0.671, "500 K": 0.706, "600 K": 0.727}}, "dielectric_response": {"method": "Perturbation theory in r²SCAN+rVV10 by our DFT code, on a shifted 2×2×2 mesh, with the ions' part from the harmonic modes at Γ. One soft mode can dominate that part in a cell.", "known_error": "These weren't themselves checked against measurements. In 356 oxide cells both constants were a median 2% above those of a method in VASP, whose static constant erred by about 25% against measured oxides. That one was 1.6 to 1.8 times too high for five of nine films with much La or Zr, and only 0.4 to 0.6 of the four highest measured constants, those of Nb₂O₅, SrTa₂O₆, LaLuO₃ and a bismuth borate.", "electronic_dielectric_constant": 3.91, "static_dielectric_constant": 13.2, "mean_born_charges_e": {"Hf": 5.03, "O": -2.23, "W": 5.28}}, "run_times": ["r²SCAN+rVV10 relaxation, perturbation theory with a field and Allen–Feldman sums in our DFT code (102 atoms): 816 s on 16 vCPUs (AMD EPYC)."]}